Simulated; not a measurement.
{"formula": "UO3", "space_group": "I4_1/amd", "property": "refractive index and optical absorption", "method": {"name": "r²SCAN with spin–orbit coupling, by independent particles, with the shift that would give HSE06's gap without the coupling, and without excitons, local fields or phonons", "program": "dft", "known_error": "In our tests it missed 15 measured gaps of compounds of Tl, Pb or Bi by 0.4 eV on average, mostly too low, and eight refractive indices were 4% too high."}, "notes": ["Each transition is smeared by 0.1 eV, which limits how well an onset is placed.", "The onsets share the error of HSE06's gap.", "The remaining notes are on the crystal's structure and ground state.", "A real form can lie above another if it is made at high pressure or temperature. DFT can also misrank two forms, as r²SCAN puts rutile above anatase, and hcp Co above bcc.", "Where empty 5f levels set the gap, that in r²SCAN can be far narrower than a hybrid functional's, and we haven't tested it against measurement.", "With spin–orbit coupling a gap in r²SCAN is usually too narrow, so it needn't be nearer the real one than the gap without."], "caution": "Some of these results are doubtful; see the notes after them.", "structure": {"origin_choice": 2, "cell": {"a": 6.941, "c": 19.967}, "sites": [["U", "8c", 0, 0, 0], ["U", "8e", 0, 0.25, 0.1874], ["O", "16h", 0, 0.0071, 0.4338], ["O", "16h", 0, 0.0485, 0.0923], ["O", "16h", 0, 0.0554, 0.7652]], "relaxed_in": "r²SCAN", "starting_structure": "a measured one from the Crystallography Open Database"}, "values": {"refractive_index_at_long_wavelengths": 2.05, "electronic_permittivity": 4.2, "refractive_index_at_589_nm": 2.12, "refractive_index_at_589_nm_by_polarisation": {"across c": 2.12, "along c": 2.11}, "birefringence_at_long_wavelengths": 0.0, "birefringence_at_589_nm": 0.005, "abbe_number": 20, "onset_of_direct_absorption_at_1_per_μm_eV": 3.56, "onset_above_band_gap_eV": 0.17, "onset_of_direct_absorption_at_10_per_μm_eV": 4.09, "direct_absorption_at_589_nm_per_μm": 0, "efficiency_of_an_ideal_solar_cell_0.5_μm_thick_by_direct_absorption_percent": 1.1}, "ground_state": {"method": "r²SCAN", "program": "dft", "energy_above_hull_meV_per_atom": 34, "magnetic_order": "none"}, "notes_on_the_results": {"notes": ["Every transition is moved up by 1.61 eV, which without the coupling would make the least direct gap 3.85 eV, as in HSE06. The coupling narrows r²SCAN's least direct gap by 0.40 eV, to 1.85 eV, which the shift makes 3.45 eV. It narrows r²SCAN's band gap by 0.38 eV, and the same change turns the 3.77 eV in HSE06 into 3.39 eV.", "The polarisations' onsets lie close together: their spread, from where one reaches 1 per μm to where all do, is 0.03 eV.", "Up to 10 eV, the mean ε₂, smoothed by 0.1 eV, has peaks of 3.3 at 5.1 eV, 3.3 at 6.2 eV and 3.4 at 8.1 eV.", "Without the coupling, by the same functional and shift, absorption would reach 1 per μm at 4.01 eV, which is 0.24 eV above its band gap of 3.77 eV; the index at 589 nm would be 2.15; the Abbe number would be 22.2; a film's efficiency would be 0.0%.", "With an empty 5f shell, the real absorption can begin far under HSE06's gap. UO₃'s begins about 1 eV under it (Wei et al., Chem. Sci. 16, 6744, 2025), and uranyl salts absorb from 2.5 eV (Skrodzki et al., Sci. Rep. 8, 11629, 2018), though our HSE06 gives UO₂F₂ a gap of 5.0 eV. r²SCAN misplaces the f levels of uranium, so the transitions from or to them are unreliable.", "A uranyl group also absorbs light from about 2.5 eV (Skrodzki et al., 2018, Sci. Rep. 8, 11629), by an excitation within the group, which a band gap leaves out.", "The remaining notes are on the crystal's structure and ground state.", "The crystal's relaxation began in space group Fddd with 32 atoms in the primitive cell, and ended within 0.03 Å of the higher symmetry of space group I4_1/amd.", "The crystal lies 34 meV per atom above another structure of this formula, one from our own calculations in space group I4/mmm."]}, "run_times": {"this_property": ["r²SCAN single point (32 atoms, 32 k-points): 23 s on 4 vCPUs (Intel Xeon).", "r²SCAN single point (32 atoms, 96 k-points): 34 s on 16 vCPUs (Intel Xeon).", "HSE06 single point with band energies (32 atoms, 32 k-points, bands at 1 k-point): 1.7 min on 32 vCPUs (Intel Xeon).", "r²SCAN+SOC single point with band energies (32 atoms, 32 k-points, with a search for the band edges over many further k-points): 55 s on 16 vCPUs (Intel Xeon).", "r²SCAN+SOC single point with independent-particle optics (32 atoms, 32 k-points, 864-point k-mesh for the optics, 394 empty bands): 64 min on 32 vCPUs (Intel Xeon).", "r²SCAN single point with independent-particle optics (32 atoms, 32 k-points, 864-point k-mesh for the optics, 325 bands): 2.3 min on 16 vCPUs (Intel Xeon).", "r²SCAN single point with independent-particle optics (32 atoms, 32 k-points, 325 bands, k·p interpolation between the k-points): 3.1 min on 4 vCPUs (Intel Xeon).", "Together these used 36 vCPU-hours."]}}